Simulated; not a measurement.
{"formula": "CuMn3Sn2S8", "space_group": "R3m", "property": "lattice thermal conductivity", "of": {"temperature_K": 300}, "method": {"name": "the phonons' Boltzmann equation with three-phonon, four-phonon and isotope scattering but none by electrons or spins, and wave-like tunnelling between branches, on forces from r²SCAN", "program": "The DFT code, phono3py 4.13 and FourPhonon 1.3, with our own scripts for the force constants", "known_error": "In our test on six metals, against the lattice's part in published calculations that have the electrons' scattering, three came within 15% and three were about 2 to 4 times too high, and four carbides and nitrides that we checked for their high values were 4 to 9 times too high."}, "notes": ["The crystal is taken as perfectly ordered, and any mixing of its elements on one kind of site, as in a solid solution, would usually lower the conductivity, and greatly if their masses differ widely.", "The conductivity is a mean over directions, for the perfect lattice as it is at 0 K, whether or not that survives to this temperature.", "The force constants were fitted to the forces in 50 randomly displaced supercells, without the long-range forces of Born charges, which need a gap.", "In r²SCAN the crystal has no gap, or one of under 0.1 eV. Heat that electrons carry, which is most of a good metal's, is left out, and so is their scattering of phonons. In our test, InAs, InSb and black phosphorus, whose calculated gaps are under 0.1 eV, came within 13% of their measured conductivities. Cu, TiC and θ-TaN came within 15% of the lattice's part in published calculations that have that scattering, but W was 4 times as high. Al was about 2 to 3.5 times as high as published even without it. TiN, HfN, TaC and NbC, which were checked for their high values, were 4 to 9 times as high as published lattice parts.", "The strongest bonds set the cubic forces' share, which says little of a loosely held atom.", "The carriers' medians are weighted by the heat that each mode carries, and that of the free path needn't be the product of the other two. These medians follow whichever modes still carry the heat, so more scattering can raise them.", "Branches are counted from the lowest at each wavevector.", "The phonons' mesh has 729 wavevectors, and a listed mode's share of the heat is that of all its equivalent wavevectors together. The modes nearest Γ also stand for the longer waves that the mesh misses, so their shares, and those of the lowest frequencies, depend on the mesh.", "Tunnelling between branches is in the conductivity, and is left out of the shares of the heat and of the medians.", "An element's sites are numbered in the order in which the structure lists them.", "The heat capacity and the diffusivity too are the vibrations' alone.", "The supercells' electrons are smeared by 0.2 eV, which weakens any anomaly that comes from the Fermi surface.", "Wavevectors q are in the reciprocal axes of the conventional cell.", "The values leave out spin–orbit coupling.", "The remaining notes are on the crystal's structure and ground state.", "Without a U, r²SCAN can turn an insulating sulfide or selenide with moments into a metal, as r²SCAN did GaV₄S₈ in our tests, though most such metals had no gap in HSE06 either.", "r²SCAN can give a metal moments that are too large, or that the real one lacks, and can choose the wrong order."], "caution": "Some of these results are doubtful; see the notes after them.", "values": {"conductivity_W_per_m_K": 3.4, "conductivity_by_axis_W_per_m_K": {"a": 3.2, "b": 3.2, "c": 3.6}, "isotopically_pure_conductivity_W_per_m_K": 3.4, "conductivity_in_100_nm_grains_W_per_m_K": 2.1, "conductivity_by_axis_within_one_100_nm_grain_W_per_m_K": {"a": 2.0, "b": 2.0, "c": 2.2}, "frequency_below_which_heat_is_carried_in_100_nm_grains_cm-1": {"50%": 52, "90%": 123}, "percent_of_heat_by_the_lowest_three_branches_in_100_nm_grains": 73, "lattice_thermal_diffusivity_mm2_per_s": 1.8, "isochoric_heat_capacity_MJ_per_m3_K": 1.9, "heat_carriers": {"median_free_path_nm": 54, "median_speed_km_per_s": 2.6, "median_lifetime_ps": 18, "percent_of_heat_capacity_that_carries_half_the_heat": 0.49}, "frequency_below_which_heat_is_carried_cm-1": {"50%": 42, "90%": 99}, "percent_of_heat_by_frequency_cm-1": {"0 to 20": 11, "20 to 40": 34, "40 to 60": 31, "60 to 80": 10, "80 to 100": 4, "100 to 120": 3, "120 to 140": 2, "over 140": 5}, "percent_of_heat_by_branch": {"1": 22, "2": 36, "3": 25, "4": 3, "5": 1, "6": 1, "7 to 42": 12}, "modes_that_carry_the_most_heat": [{"branch": 3, "at": "q = (1/9, 0, 0)", "equivalent_wavevectors": 6, "frequency_cm-1": 30, "speed_km_per_s": 5.0, "lifetime_ps": 43, "percent_of_heat": 7.4}, {"branch": 2, "at": "q = (1/9, 0, 0)", "equivalent_wavevectors": 6, "frequency_cm-1": 16, "speed_km_per_s": 2.7, "lifetime_ps": 94, "percent_of_heat": 4.7}, {"branch": 3, "at": "q = (1/9, 0, 1/3)", "equivalent_wavevectors": 6, "frequency_cm-1": 44, "speed_km_per_s": 5.0, "lifetime_ps": 24, "percent_of_heat": 3.7}, {"branch": 2, "at": "q = (0, 1/9, 1/3)", "equivalent_wavevectors": 6, "frequency_cm-1": 24, "speed_km_per_s": 2.8, "lifetime_ps": 77, "percent_of_heat": 3.6}, {"branch": 1, "at": "q = (1/9, 0, 0)", "equivalent_wavevectors": 6, "frequency_cm-1": 14, "speed_km_per_s": 2.4, "lifetime_ps": 82, "percent_of_heat": 3.3}, {"branch": 3, "at": "q = (0, 0, 1/3)", "equivalent_wavevectors": 2, "frequency_cm-1": 34, "speed_km_per_s": 5.5, "lifetime_ps": 40, "percent_of_heat": 3.2}, {"branch": 2, "at": "q = (1/9, 0, 1/3)", "equivalent_wavevectors": 6, "frequency_cm-1": 25, "speed_km_per_s": 3.0, "lifetime_ps": 57, "percent_of_heat": 3.2}, {"branch": 1, "at": "q = (0, 1/9, 1/3)", "equivalent_wavevectors": 6, "frequency_cm-1": 24, "speed_km_per_s": 3.0, "lifetime_ps": 48, "percent_of_heat": 2.6}], "heat_capacity_weighted_anharmonic_linewidth_percent_of_frequency": 2.7, "cubic_forces_at_classical_thermal_displacements_percent_of_harmonic": 21, "four_phonon_percent_of_heat_carrying_phonons_scattering": 6, "tunnelling_percent_of_conductivity": 8}, "structure": {"cell": {"a": 7.301, "c": 18.316}, "sites": [["Cu", "3a", 0, 0, 0], ["Mn", "9b", 0.1535, 0.8465, 0.204], ["Sn", "3a", 0, 0, 0.363], ["Sn", "3a", 0, 0, 0.734], ["S", "3a", 0, 0, 0.1245], ["S", "3a", 0, 0, 0.6009], ["S", "9b", 0.1569, 0.8431, 0.4577], ["S", "9b", 0.1692, 0.8308, 0.9519]], "relaxed_in": "r²SCAN", "starting_structure": "a calculated one from the Alexandria database"}, "ground_state": {"method": "r²SCAN", "program": "dft", "energy_above_hull_meV_per_atom": 57, "magnetic_order": "antiferromagnetic"}, "notes_on_the_results": {"notes": ["Its phonons live so long that scattering by electrons, which is left out, may well dominate. So the conductivity may be several times too high, and fall too fast with temperature.", "The forces are those of the antiferromagnetic state that was calculated, at 0 K. Its spins then have less symmetry than the crystal, so the fit averages the force constants over their domains, and misses the harmonic forces by 2.8%. Heat that the spins carry is left out, and so is their scattering of phonons. That scattering would lower the lattice's part, above all where the spins are disordered.", "The conductivity would be 6% higher without four-phonon scattering, and unchanged in the relaxation-time approximation.", "Our own correction for the longest sound waves, which phono3py's mesh samples poorly, gives 15% of the conductivity.", "The grains' walls are taken to scatter every phonon. The conductivity in grains includes 0.26 W/(m K) of tunnelling, which was calculated again with the walls' scattering added to the modes' widths. The values by axis within one grain include tunnelling.", "Tunnelling isn't calculated again for the mean values without four-phonon scattering and with one isotope of each element, but is held at 0.26 W/(m K).", "By the fitted force constants, the lowest optical mode at Γ is 75 cm⁻¹, with 43% of its kinetic energy on Sn (40% on Sn1), 35% on Mn and 21% on S; and the lowest mode of the waves that double the cell, at q = (1/2, 0, 1/2), is 48 cm⁻¹, moving the atoms mostly perpendicular to c, with 49% of its kinetic energy on Sn (33% on Sn1 and 17% on Sn2), 27% on S (11% on S4 and 11% on S3) and 16% on Mn. A mode can be low because its atoms are heavy, so these shares needn't show which atom is held most loosely.", "A separate calculation of its harmonic spectrum, by frozen waves, found no imaginary mode at its own wavevectors.", "The remaining notes are on the crystal's structure and ground state.", "In its magnetic order, a distortion strains the crystal by up to 0.3% and shifts atoms by up to 0.03 Å, which is averaged out in the structure that is given."]}, "run_times": {"this_property": ["Drawing of randomly displaced supercells: 2 s on 4 vCPUs (AMD EPYC).", "r²SCAN single point, 54 runs (spin-polarised): from 48 s (84 atoms, 12 k-points) to 13 min (140 atoms, 20 k-points) on 16 vCPUs, summing to 3.1 h.", "phono3py and FourPhonon, phonon Boltzmann transport with three-phonon scattering and randomly sampled four-phonon processes, after a fit of force constants to given forces (14 atoms, 729 three-phonon q-points): 6.2 min on 16 vCPUs (AMD EPYC).", "Together these used 52 vCPU-hours."]}}